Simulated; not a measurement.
{"formula": "PdAu2Sb4", "space_group": "C2/m", "property": "Bader charges", "method": {"name": "r²SCAN, with Bader's analysis of the density", "program": "our DFT code", "known_error": "In our tests on over 100 crystals, our DFT code's and VASP's mean charges of an element differed by 0.01 e in the median, and by about 0.3 e at most, in perchlorates, where our DFT code's match a calculation with all the electrons."}, "notes": ["A Bader charge is not an oxidation state: in a salt it's usually smaller, and in an alloy it also counts how the atoms share the space.", "Our own script averages the atoms' charges, and gives any maximum of the density on a bond between two like atoms of a non-metal or metalloid to those atoms.", "Electrons between the atoms, as in an electride, count as an atom's unless the density has a maximum there.", "The values leave out spin–orbit coupling."], "values": {"mean_charges_e": {"Pd": -0.39, "Au": -0.59, "Sb": 0.39}, "mean_basin_volumes_Å3": {"Pd": 18.6, "Au": 23.7, "Sb": 24.9}}, "structure": {"cell": {"a": 12.923, "b": 4.269, "c": 7.257, "beta": 124.18}, "sites": [["Pd", "2a", 0, 0, 0], ["Au", "4i", 0.2738, 0, 0.2848], ["Sb", "4i", 0.0996, 0, 0.4528], ["Sb", "4i", 0.3682, 0, 0.0121]], "relaxed_in": "r²SCAN", "starting_structure": "a calculated one from the Alexandria database"}, "ground_state": {"method": "r²SCAN", "program": "our DFT code", "energy_above_hull_meV_per_atom": 34, "magnetic_order": "none"}, "run_times": {"this_property": ["Our DFT code, r²SCAN single point with Bader charges (7 atoms, 540 k-points): 10 s on 16 vCPUs (AMD EPYC)."]}}